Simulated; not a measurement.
{"formula": "VAu8Al2", "space_group": "Cm", "property": "plasma frequency and Fermi velocity", "method": {"name": "r²SCAN", "program": "The DFT code and BoltzTraP2 26.3.1", "known_error": "In our tests on 28 metals, its plasma frequencies missed the measured ones by 13% in the median and were mostly too high, most of all in the magnets Fe and FeSn, at 1.7 and 2.6 times the measured."}, "notes": ["BoltzTraP2 interpolated the bands from 9468 irreducible k-points. The sums over the Fermi surface are at 300 K, without spin–orbit coupling. The plasma frequency is Drude's, unscreened. All electrons are taken to have one mean free path λ, which isn't calculated. Correlations that make electrons heavier are left out.", "These are the figures of the magnetic order that is given, and can change much with that order.", "The remaining notes are on the crystal's structure and ground state.", "r²SCAN can give a metal moments that are too large, or that the real one lacks, and can choose the wrong order."], "structure": {"cell": {"a": 7.514, "b": 12.898, "c": 4.737, "beta": 123.59}, "sites": [["V", "2a", 0, 0, 0], ["Au", "2a", 0.332, 0, 0.7037], ["Au", "2a", 0.5809, 0, 0.4243], ["Au", "4b", 0.2524, 0.3077, 0.7796], ["Au", "4b", 0.2738, 0.1739, 0.2833], ["Au", "4b", 0.4584, 0.3858, 0.4685], ["Al", "4b", 0.0367, 0.3405, 0.0586]], "relaxed_in": "r²SCAN", "starting_structure": "a calculated one from the Alexandria database"}, "values": {"plasma_frequency_eV": 2.87, "rms_fermi_velocity_1e5_m_per_s": 4.09, "resistivity_times_mean_free_path_1e-16_ohm_m2": 26.9, "lowest_plasma_frequency_eV": 2.39, "highest_plasma_frequency_eV": 3.41, "resistivity_times_mean_free_path_along_best_axis_1e-16_ohm_m2": 20.1, "resistivity_times_mean_free_path_along_worst_axis_1e-16_ohm_m2": 36.0}, "ground_state": {"method": "r²SCAN", "program": "dft", "energy_above_hull_meV_per_atom": 73, "magnetic_order": "antiferromagnetic"}, "notes_on_the_results": {"notes": ["The plasma frequency is 3.41 eV at 20° from a, 2.71 at 20° from the normal to the ab plane and 2.39 along b, with a root mean square of 2.87. On their own k-mesh, these sums have 0.33 states per eV and atom at the Fermi level.", "The resistivity times λ is 20.1 × 10⁻¹⁶ Ω m² at 3° from [10−1], 29.5 at 25° from the normal to the ab plane and 36.0 along b, with a harmonic mean of 26.9."]}, "run_times": {"this_property": ["r²SCAN single point with band energies, 54 runs (22 atoms, 240 k-points, spin-polarised): from 2.8 min (bands at 159 k-points) to 13 min (bands at 320 k-points) on 16 vCPUs, summing to 6.4 h.", "BoltzTraP2, band interpolation and Boltzmann transport, 4 runs (22 atoms, 16 bands): from 3 s (63 irreducible k-points) to 9 s (1,162 irreducible k-points) on 4 vCPUs (AMD EPYC), summing to 20 s.", "BoltzTraP2, band interpolation and Boltzmann transport, 2 runs (22 atoms, 16 bands): 29 s (3,274 irreducible k-points) and 4.2 min (9,468 irreducible k-points) on 32 vCPUs (AMD EPYC).", "Together these used 105 vCPU-hours."]}}